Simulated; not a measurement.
{"formula": "Ba8Bi4H2O", "space_group": "I4/mmm", "property": "infrared spectrum", "method": {"name": "r²SCAN+rVV10, from the harmonic vibrations at Γ and the Born charges, with the response to a field in r²SCAN", "program": "dft", "known_error": "In our tests of r²SCAN on 200 measured infrared and Raman lines of 41 crystals, half of the frequencies were within 1.6% and nine in ten within 7%, soft ones worst, but no intensity was compared with a measurement."}, "notes": ["By symmetry, the optical modes are 5A1g + B1g + 6Eg, seen in Raman spectra alone; 7A2u + 8Eu, seen in infrared spectra alone; and B2u, seen in neither.", "Only a few kinds of bond are examined in naming a mode's motion, so it may also stretch others.", "The lines are at their harmonic, transverse frequencies, and a negative one is imaginary. Stability away from Γ wasn't calculated. Intensities are areas, averaged over directions and for a mole of the formula as it's written. A relative one has the largest as 100, and is null where symmetry forbids the line. Brackets give the direction of the field that is absorbed. Only the main shares of the kinetic energy are given.", "The remaining notes are on the crystal's structure and ground state.", "The ground state's two gaps alone don't show whether spin–orbit coupling has inverted the bands.", "Without spin–orbit coupling, the gap in r²SCAN+rVV10 of a compound of Pb, Bi or Po can be far wider than the real one, as it is in PbTe and Bi₂Te₃.", "With spin–orbit coupling a gap in r²SCAN+rVV10 is usually too narrow, unless the bands are inverted, so it needn't be nearer the real one than the gap without."], "caution": "Some of these results are doubtful; see the notes after them.", "values": {"infrared_active_lines": 15, "strongest_line_cm-1": null, "as_calculated_for_the_unstable_structure": {"strongest_line_cm-1": 683, "its_intensity_km_per_mol": 8675, "total_intensity_km_per_mol": 14947, "highest_polar_longitudinal_frequency_cm-1": 870, "lines": [{"frequency_cm-1": -84, "symmetry": "A2u (∥ c)", "relative_intensity": 5, "raman_active": false, "kinetic_energy": "O 63%, Ba 36%"}, {"frequency_cm-1": 22, "symmetry": "Eu (⊥ c)", "relative_intensity": 0, "raman_active": false, "kinetic_energy": "Ba 50%, Bi 49%"}, {"frequency_cm-1": 33, "symmetry": "Eg", "relative_intensity": null, "raman_active": true, "kinetic_energy": "Ba 50%, Bi 50%"}, {"frequency_cm-1": 46, "symmetry": "Eg", "relative_intensity": null, "raman_active": true, "kinetic_energy": "Bi 67%, Ba 33%"}, {"frequency_cm-1": 52, "symmetry": "A2u (∥ c)", "relative_intensity": 0, "raman_active": false, "kinetic_energy": "Ba 52%, Bi 48%"}, {"frequency_cm-1": 53, "symmetry": "B1g", "relative_intensity": null, "raman_active": true, "kinetic_energy": "Ba 100%"}, {"frequency_cm-1": 54, "symmetry": "B2u", "relative_intensity": null, "raman_active": false, "kinetic_energy": "Ba 100%"}, {"frequency_cm-1": 55, "symmetry": "A1g", "relative_intensity": null, "raman_active": true, "kinetic_energy": "Bi 55%, Ba 45%"}, {"frequency_cm-1": 56, "symmetry": "Eu (⊥ c)", "relative_intensity": 1, "raman_active": false, "kinetic_energy": "Ba 98%"}, {"frequency_cm-1": 62, "symmetry": "Eu (⊥ c)", "relative_intensity": 0, "raman_active": false, "kinetic_energy": "Ba 87%"}, {"frequency_cm-1": 63, "symmetry": "Eg", "relative_intensity": null, "raman_active": true, "kinetic_energy": "Bi 50%, Ba 50%"}, {"frequency_cm-1": 67, "symmetry": "Eu (⊥ c)", "relative_intensity": 9, "raman_active": false, "kinetic_energy": "Bi 52%, Ba 48%"}, {"frequency_cm-1": 71, "symmetry": "Eu (⊥ c)", "relative_intensity": 0, "raman_active": false, "kinetic_energy": "Ba 59%, Bi 40%"}, {"frequency_cm-1": 74, "symmetry": "Eg", "relative_intensity": null, "raman_active": true, "kinetic_energy": "Ba 67%, Bi 33%"}, {"frequency_cm-1": 78, "symmetry": "A1g", "relative_intensity": null, "raman_active": true, "kinetic_energy": "Bi 92%"}, {"frequency_cm-1": 82, "symmetry": "A2u (∥ c)", "relative_intensity": 0, "raman_active": false, "kinetic_energy": "Ba 51%, Bi 46%"}, {"frequency_cm-1": 84, "symmetry": "A1g", "relative_intensity": null, "raman_active": true, "kinetic_energy": "Ba 82%, Bi 18%"}, {"frequency_cm-1": 87, "symmetry": "A2u (∥ c)", "relative_intensity": 3, "raman_active": false, "kinetic_energy": "Ba 51%, Bi 49%"}, {"frequency_cm-1": 99, "symmetry": "Eg", "relative_intensity": null, "raman_active": true, "kinetic_energy": "Ba 99%"}, {"frequency_cm-1": 105, "symmetry": "Eu (⊥ c)", "relative_intensity": 2, "raman_active": false, "kinetic_energy": "Ba 92%"}, {"frequency_cm-1": 111, "symmetry": "A1g", "relative_intensity": null, "raman_active": true, "kinetic_energy": "Ba 64%, Bi 36%"}, {"frequency_cm-1": 117, "symmetry": "A2u (∥ c)", "relative_intensity": 0, "raman_active": false, "kinetic_energy": "Ba 92%"}, {"frequency_cm-1": 148, "symmetry": "A2u (∥ c)", "relative_intensity": 2, "raman_active": false, "kinetic_energy": "Ba 62%, O 32%"}, {"frequency_cm-1": 215, "symmetry": "Eu (⊥ c)", "relative_intensity": 18, "raman_active": false, "kinetic_energy": "O 90%", "motion": "stretches Ba–O"}, {"frequency_cm-1": 683, "symmetry": "Eu (⊥ c)", "relative_intensity": 100, "raman_active": false, "kinetic_energy": "H 100%", "motion": "stretches Ba–H"}, {"frequency_cm-1": 700, "symmetry": "Eg", "relative_intensity": null, "raman_active": true, "kinetic_energy": "H 100%", "motion": "stretches Ba–H"}, {"frequency_cm-1": 834, "symmetry": "A1g", "relative_intensity": null, "raman_active": true, "kinetic_energy": "H 100%", "motion": "stretches Ba–H"}, {"frequency_cm-1": 851, "symmetry": "A2u (∥ c)", "relative_intensity": 31, "raman_active": false, "kinetic_energy": "H 100%", "motion": "stretches Ba–H"}]}}, "structure": {"cell": {"a": 5.225, "c": 38.235}, "sites": [["Ba", "4c", 0, 0.5, 0], ["Ba", "4d", 0, 0.5, 0.25], ["Ba", "4e", 0, 0, 0.084], ["Ba", "4e", 0, 0, 0.3403], ["Bi", "4e", 0, 0, 0.1795], ["Bi", "4e", 0, 0, 0.4328], ["O", "2a", 0, 0, 0], ["H", "4e", 0, 0, 0.271]], "relaxed_in": "r²SCAN+rVV10", "starting_structure": "a calculated one from the Materials Project"}, "ground_state": {"method": "r²SCAN+rVV10", "program": "dft", "energy_above_hull_meV_per_atom": 6, "magnetic_order": "none"}, "notes_on_the_results": {"notes": ["No line or strength counts as a value, since the structure is unstable.", "The Born charges, as means over directions and each element's atoms, are 2.44 for Ba, −3.37 for Bi, −3.23 for O and −1.39 for H. A line's dipole needn't follow from the mean Born charges, since their principal values run from 1.89 to 2.71 for Ba.", "An imaginary frequency means that in r²SCAN+rVV10 the crystal would distort along that vibration. Moving the atoms along the vibration at 84i cm⁻¹ would lower the space group to I4mm.", "Spin–orbit coupling more than halves the gap in r²SCAN+rVV10, so these values, which leave it out, may be far off."]}, "run_times": {"this_property": ["r²SCAN+rVV10 finite-difference Γ-point phonons with their ground state (15 atoms, 49 k-points): 1.9 min on 16 vCPUs (AMD EPYC).", "r²SCAN DFPT permittivity and Born charges with their ground state (15 atoms, 49 k-points, 200-point k-mesh for the density and further k-points of its own for the field's response): 87 s on 16 vCPUs (AMD EPYC).", "Together these used 53 vCPU-minutes."]}}